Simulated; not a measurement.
{"formula": "BaRe2O8", "space_group": "P-3m1", "property": "relaxed structure and formation energy", "method": {"name": "r²SCAN+rVV10", "program": "our DFT code", "known_error": "On layered crystals in our tests, it missed measured formation enthalpies by 0.08 eV per atom and volumes by 1.9% on average. Its competing phases and elements may have used any of our builds. Put on one zero, their energies agreed within 0.13 meV per atom in nine of ten, but about one magnetic run in fifty ended in another state."}, "notes": ["The values with spin–orbit coupling rest on a further run, with no atom moved. All the others leave it out. In our tests on six compounds, our DFT code and VASP differed by 0.01 eV per atom on average in the coupling's effect on the formation energy.", "The hull is built from a list of measured and predicted phases of these elements, in the same method. Most of those were relaxed by a learned potential and then loosely by DFT, which in a few left the potential's cell as it was.", "In our tests the cohesive energies of 22 transition metals missed by 0.4 eV per atom on average, and a compound carries its elements' errors in proportion.", "A label such as O1 counts that element's sites, in the structure's order.", "The formation energy is relative to bcc Ba, hcp Re and O₂ molecules.", "The gap in r²SCAN+rVV10 is typically 20 to 30% too narrow, by our tests."], "caution": "Some of these results are doubtful; see the notes after them.", "values": {"formation_energy_eV_per_atom": -2.163, "energy_above_hull_meV_per_atom": 54, "cohesive_energy_eV_per_atom": 5.89, "band_gap_eV": 4.39, "gap_is_direct": true, "least_direct_gap_eV": 4.39, "density_g_per_cm3": 5.46, "volume_Å3_per_atom": 17.63, "magnetic_order": "none", "formation_energy_with_spin_orbit_eV_per_atom": -2.151, "band_gap_with_spin_orbit_eV": 4.36, "least_direct_gap_with_spin_orbit_eV": 4.36, "dimensions_of_bonding": 2, "is_polar": false, "nearest_neighbours_Å": {"Re–O": 1.71, "Ba–O": 2.66}, "neighbours": {"Ba": "6 O at 2.66 Å [BaO₆ octahedron, angles 84 to 96°]", "Re": "4 O (1 at 1.71 and 3 at 1.73 Å) [ReO₄ tetrahedron]", "O1": "1 Re at 1.71 Å", "O2": "1 Re at 1.73 Å and 1 Ba at 2.66 Å"}, "lowest_mixture_of_other_formulas": [{"formula": "Re2O7", "space_group": "P2_12_12_1", "share_of_atoms": 0.491, "formation_energy_eV_per_atom": -1.647, "structure_is_from": "the Materials Project"}, {"formula": "Ba5Re3O16", "space_group": "P6_3cm", "share_of_atoms": 0.436, "formation_energy_eV_per_atom": -2.51, "structure_is_from": "the Materials Project"}, {"formula": "ReO3", "space_group": "Im-3", "share_of_atoms": 0.073, "formation_energy_eV_per_atom": -1.776, "structure_is_from": "the Materials Project"}], "energy_above_that_mixture_meV_per_atom": -130}, "measured": ["Measured on Ba(ReO4)2 (phase not stated): density 5.91 g/cm³."], "structure": {"cell": {"a": 6.796, "c": 4.848}, "sites": [["Ba", "1a", 0, 0, 0], ["Re", "2d", "1/3", "2/3", 0.3945], ["O", "2d", "1/3", "2/3", 0.7479], ["O", "6i", 0.1934, 0.8066, 0.2842]], "relaxed_in": "r²SCAN+rVV10", "before_relaxation": {"source": "a calculated one, made by putting other elements into a structure from the Materials Project or the Crystallography Open Database and relaxing it with the learned potential PET-OMat", "space_group": "P-3m1", "cell": {"a": 6.84, "c": 6.753}, "sites": [["Ba", "1a", 0, 0, 0], ["Re", "2d", "1/3", "2/3", 0.2966], ["O", "2d", "1/3", "2/3", 0.5536], ["O", "6i", 0.1934, 0.8066, 0.21]]}}, "notes_on_the_results": {"notes": ["DFT reaches this structure both by itself and after a learned potential has taken the relaxation's first steps. No distortion of lower symmetry was looked for, except any that an order of spins or orbitals brings, so the crystal may be unstable against one.", "The crystal's relaxation moved far from the starting structure.", "Through its 6 O, Ba shares corners with 6 Re. Through its 4 O, Re shares corners with 3 Ba.", "The strongest bonds, judged by their lengths, form layers, and the shortest contact between those is O–O at 3.08 Å.", "The crystal lies 54 meV per atom above another structure of this formula, one built by analogy with a form of PbRe₂O₈, in space group P31m. That structure has a formation energy of −2.217 eV per atom and 15.9 Å³ per atom, and is listed with 33 atoms in its primitive cell. On its own mesh of k-points, that structure's gap is 4.5 eV in r²SCAN+rVV10.", "No moments survive from a start with parallel spins.", "The band gap is direct, at A. The valence bands are as high at H, to within 0.01 eV."]}, "run_times": {"relaxation_and_ground_state": ["Our DFT code, r²SCAN+rVV10 single point, 3 runs (11 atoms): from 5 s (36 k-points) to 10 s (48 k-points, spin-polarised) on 4 vCPUs (AMD EPYC), summing to 23 s.", "Our DFT code, r²SCAN+rVV10 relaxation, 3 runs (11 atoms): from 7 s (36 k-points, 3 steps) to 17 s (3×3×3 k-mesh, 12 steps) on 4 vCPUs (AMD EPYC), summing to 39 s.", "Our DFT code, r²SCAN+rVV10 relaxation (11 atoms, 243 k-points, 2 steps): 7 s on 16 vCPUs (AMD EPYC).", "Our DFT code, r²SCAN+rVV10 single point with band energies, 2 runs (11 atoms, 60 k-points): 9 s (bands at 51 k-points) and 10 s (bands at 41 k-points) on 4 vCPUs (AMD EPYC).", "Our DFT code, r²SCAN+rVV10+SOC single point with band energies (11 atoms, 36 k-points, bands at 10 k-points): 6 s on 16 vCPUs (AMD EPYC).", "Together these used 8.9 vCPU-minutes."]}}